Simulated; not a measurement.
{"formula": "BaY2Si2O7F2", "space_group": "P-1", "property": "point defect", "of": {"defect": "Si vacancy", "site": ["Si", "2i", 0.2722, 0.9321, 0.218]}, "method": {"name": "r²SCAN supercell at one k-point, searched from several starting structures in PBEsol, corrected for its size, and set against HSE06's band edges", "program": "VASP 6.6.1, with our DFT code for the band edges and the permittivity, and pydefect 0.10.1 for the correction"}, "notes": ["At a charge of −2 or above, the vacancy's holes can bond the anions around it in many ways. So further starting structures brought those anions together, or moved one towards the empty site. The most promising new structures, if any, were also relaxed in r²SCAN, and count where it finds them clearly lower. A still lower one isn't ruled out.", "The remaining notes are on the crystal's structure and ground state.", "The gap in r²SCAN is typically 20 to 30% too narrow, by our tests."], "caution": "Some of these results are doubtful; see the notes after them.", "values": {"host_band_gap_eV": 6.93, "stable_charges": [2, 1, 0, -2, -4], "further_charges_may_be_stable": true, "transition_levels": [{"charges": "+2/+1", "above_valence_band_eV": 0.64, "below_conduction_band_eV": 6.29}, {"charges": "+1/0", "above_valence_band_eV": 1.75, "below_conduction_band_eV": 5.18}, {"charges": "0/-2", "above_valence_band_eV": 2.71, "below_conduction_band_eV": 4.22}, {"charges": "-2/-4", "above_valence_band_eV": 3.53, "below_conduction_band_eV": 3.4}], "formation_energy_with_fermi_level_at_valence_band_top_eV": {"+2": 2.64, "+1": 3.29, "0": 5.03, "-1": 7.83, "-2": 10.45, "-3": 14.0, "-4": 17.52}, "formation_energy_with_fermi_level_in_mid_gap_eV": 3.52, "growth_for_these_energies": {"favours_the_defect": "most", "chemical_potentials_from_elements_at_0_K_eV": {"Si": -7.3}, "in_equilibrium_with": ["O₂ gas at 1000 K and 1 bar", "solid Y₂SiO₅ from the Materials Project", "solid BaF₂ from the Materials Project"]}, "opposite_growth": {"chemical_potentials_from_elements_at_0_K_eV": {"Si": 0.0}, "in_equilibrium_with": ["elemental Si"], "adds_to_formation_energy_eV": 7.3}, "unpaired_electrons": {"+2": 0, "+1": 1, "0": 0, "-2": 0, "-4": 0}, "capture_of_a_carrier": {"charge_before": -4, "captures": "hole", "zero_phonon_line_eV": 3.52, "relaxation_energy_eV": 1.06, "mean_phonon_energy_meV": 44, "huang_rhys_factor": 24.0, "classical_barrier_to_nonradiative_capture_eV": 1.42, "emission_peak_if_radiative_eV": 2.45, "emission_width_at_300_K_eV": 0.61}}, "structure": {"cell": {"a": 5.168, "b": 6.842, "c": 11.744, "alpha": 92.96, "beta": 102.14, "gamma": 111.48}, "sites": [["Ba", "2i", 0.094, 0.3803, 0.2497], ["Y", "2i", 0.1729, 0.2017, 0.624], ["Y", "2i", 0.3166, 0.1948, 0.9559], ["Si", "2i", 0.2722, 0.9321, 0.218], ["Si", "2i", 0.372, 0.7516, 0.5656], ["O", "2i", 0.0215, 0.2737, 0.7909], ["O", "2i", 0.1272, 0.8534, 0.5558], ["O", "2i", 0.1722, 0.0587, 0.1168], ["O", "2i", 0.2942, 0.554, 0.6399], ["O", "2i", 0.3171, 0.0689, 0.3476], ["O", "2i", 0.4253, 0.7027, 0.4395], ["O", "2i", 0.448, 0.1183, 0.7846], ["F", "2i", 0.2862, 0.8261, 0.9457], ["F", "2i", 0.346, 0.4817, 0.0705]], "relaxed_in": "r²SCAN", "starting_structure": "a measured one from the Crystallography Open Database"}, "ground_state": {"method": "r²SCAN", "program": "our DFT code", "energy_above_hull_meV_per_atom": 0, "magnetic_order": "none"}, "notes_on_the_results": {"notes": ["Charges from +2 to −4 were calculated, in a supercell of 84 atoms whose images lie 10.0 Å apart. There, at one mean-value k-point, away from Γ, VASP relaxed 58 defect structures with PBEsol, and then, with r²SCAN, the best at each charge that the defect held. A relaxation stops, often at its first step in the second functional, once it is predicted to gain under 4 meV more in the first or 8 meV in the second, and that gain is counted. One that runs out of steps may have up to 50 meV left. The size correction (after Kumagai and Oba) uses a static permittivity of 9.1 to 10.8 by axis. Of two sites it is on the one that is lowest at a charge of −4, by 0.06 eV in PBEsol. Its other charges were started only there, and on another site its levels may differ.", "Aligned by the mean electrostatic potential, HSE06's valence-band top lies 0.81 eV below r²SCAN's, and its conduction-band bottom 0.28 eV above r²SCAN's, whose gap is 5.84 eV with the supercell's settings. Unless it is said below, a deep level stays put while those edges move, so its depth changes by that edge's shift.", "The level (0/−2) takes more than one electron at once, but there the charge −1 lies 0.09 eV higher, so near that a negative U isn't shown. The level (−2/−4) takes more than one electron at once, but there the charge −3 lies 0.02 eV higher, so near that a negative U isn't shown.", "At a charge of −4, its 4 nearest O (at first 1.61 to 1.67 Å away) move by 0.3 to 0.5 Å outwards. At a charge of −2, its 4 nearest O (at first 1.61 to 1.67 Å away) move by up to 0.7 Å outwards and 0.4 Å inwards, and two O have formed a bond of 1.49 Å. At a charge of 0, one O atom nearby moves 1.5 Å, into the empty site, and then has 2 O at 1.43 to 1.46 Å. At a charge of +1, with one unpaired electron and 80% of the atoms' spin on three O, one O atom nearby moves 1.6 Å, into the empty site, and then has 2 O at 1.34 to 1.41 Å. At a charge of +2, one O atom nearby moves 1.3 Å towards the site, and then has 2 O at 1.34 to 1.52 Å, while one other O atom moves 1.3 Å towards the site, and 4 atoms have between them formed 3 O–O bonds of 1.34 to 1.52 Å.", "At a charge of −4 the defect can capture a hole from the valence-band top, which frees 3.52 eV. The atoms then move, by 3.3 amu^½ Å in mass-weighted distance, and give 1.06 eV to phonons, so the emission peaks at 2.45 eV. Of that relaxation, 0.38 eV is the correction for the cell's size, mostly for the ions' polarisation beyond it. The motion and its forces are only those within the cell. By the forces that set off that motion, the phonons' mean energy is 44 meV, and so the Huang–Rhys factor is 24. That makes the band 0.51 eV wide at half its height in the cold, and 0.61 eV at 300 K. The two states' parabolas cross 1.4 eV up, which is the classical barrier to capture without light. Any error in HSE06's gap passes into these energies. This capture is at the level (−3/−4), 3.52 eV above the valence-band top and 3.41 eV below the conduction-band bottom. That isn't among the levels above, since the state at a charge of −3 misses being stable by 0.02 eV where it comes nearest. In that state, with one unpaired electron and 89% of the atoms' spin on two O, its 4 nearest O (at first 1.61 to 1.67 Å away) move by 0.1 to 0.5 Å outwards. Stiff modes rule the phonons' mean energy, so the Huang–Rhys factor is a lower bound. The hole is taken from its band's edge, though by this method it first traps itself in this crystal, by 0.94 eV, which would lower the zero-phonon line by as much. In our tests in GaN, this method's emission peaks were 0.15 to 0.9 eV too low.", "F₂ and O₂ are taken as no richer than at 1000 K and 1 bar, and all else is at 0 K. With the Fermi level less than 2.55 eV below the conduction-band bottom its energy is below zero, so it would form until it had pushed the Fermi level back.", "The size correction reaches 3.5 eV, so the energy at a charge of −3 and −4 is less sure. The level (+2/+1) lies inside r²SCAN's own valence band, and would leave the gap if it moved with that edge to HSE06's. By this method, the last hole at a charge of +2 is bound hardly more deeply, if at all, than one that traps itself in the perfect crystal, which gains 0.94 eV with its self-interaction avoided. So it may belong or pass to the host, and that charge may not be stable. Only the nearest neighbours are listed, so longer bonds may be left out. HSE06 often makes so wide a gap too narrow, by a few tenths of an eV or, in the widest, by over 2 eV, so levels may lie further from one edge or both than is given, and one just inside the true gap may be missed. The edges' error also passes into the formation energies of charged states, and of those with a shallow or localised carrier."], "on_the_method": {"known_error": "This sort of defect wasn't checked systematically, but donors' levels deeper than 0.1 eV were 0.4 eV from measured ones on average, and anion vacancies' 0.6 eV; formation energies were 0.5 eV off for Schottky and Frenkel pairs, nearly all in halides, and a like calculation of neutral oxygen vacancies was 0.8 eV off."}}, "run_times": {"this_property": ["Our DFT code, r²SCAN single point (28 atoms, 30 k-points): 21 s on 4 vCPUs (Intel Xeon Platinum 8488C).", "Our DFT code, HSE06 single point with band energies (28 atoms, 18 k-points, bands at 1 k-point): 2.9 min on 16 vCPUs (AMD EPYC).", "Our DFT code, r²SCAN single point with band energies (28 atoms, 72 k-points, bands at 4 k-points): 14 s on 16 vCPUs (AMD EPYC).", "Our DFT code, r²SCAN DFPT Γ-point phonons, permittivity and Born charges with their ground state (28 atoms, 30 k-points, further k-points of its own for the field's response): 90 s on 16 vCPUs (AMD EPYC).", "pydefect, finite-size charge corrections, 50 runs: 2 to 5 s each on 4 vCPUs, summing to 2.0 min.", "Its runs, timed or not, include those on the perfect crystal, and any on an element, but not those behind its hull of competing phases."]}}